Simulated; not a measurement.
{"formula": "Rb2AgYCl6", "space_group": "P2_1/c", "property": "electric field gradients and quadrupole couplings", "method": {"name": "r²SCAN+rVV10", "program": "dft", "known_error": "In our tests on 74 crystals, 83 quadrupole couplings of various elements lay typically 10% from the measured ones, and within 25% four times in five, though small ones can be far off."}, "notes": ["The gradients are for atoms at rest. Vzz is the tensor's principal value of largest size. A coupling is the size of eQVzz/h, for the isotope's tabulated quadrupole moment Q (Stone, IAEA, INDC(NDS)-0833, 2021). A site's number counts its element's sites in the structure's order.", "The remaining notes are on the crystal's structure and ground state.", "r²SCAN+rVV10 puts Cu's and Ag's filled d levels too high, so such a compound's gap is typically 1 to 2 eV too narrow, and can close."], "caution": "The crystal's structure or ground state is in some doubt; see the notes after the results.", "structure": {"cell": {"a": 7.276, "b": 7.488, "c": 12.702, "beta": 124.36}, "sites": [["Rb", "4e", 0.2329, 0.0561, 0.7494], ["Ag", "2a", 0, 0, 0], ["Y", "2d", 0.5, 0, 0.5], ["Cl", "4e", 0.1719, 0.1989, 0.4649], ["Cl", "4e", 0.2708, 0.7093, 0.4679], ["Cl", "4e", 0.3211, 0.0067, 0.2537]], "relaxed_in": "r²SCAN+rVV10", "starting_structure": "a calculated one from the Alexandria database"}, "values": {"sites": {"Rb": {"Vzz_1e21_V_per_m2": 1.56, "asymmetry": 0.63, "isotope": "87Rb", "quadrupole_coupling_size_MHz": 5.03, "highest_NQR_line_MHz": 2.68}, "Ag": {"Vzz_1e21_V_per_m2": -0.69, "asymmetry": 0.31}, "Y": {"Vzz_1e21_V_per_m2": 0.47, "asymmetry": 0.64}, "Cl1": {"Vzz_1e21_V_per_m2": 5.38, "asymmetry": 0.12, "Vzz_axis": "towards a neighbouring Ag", "isotope": "35Cl", "quadrupole_coupling_size_MHz": 10.6, "highest_NQR_line_MHz": 5.32}, "Cl2": {"Vzz_1e21_V_per_m2": 5.54, "asymmetry": 0.11, "Vzz_axis": "towards a neighbouring Y", "isotope": "35Cl", "quadrupole_coupling_size_MHz": 10.9, "highest_NQR_line_MHz": 5.48}, "Cl3": {"Vzz_1e21_V_per_m2": 5.65, "asymmetry": 0.15, "Vzz_axis": "towards a neighbouring Ag", "isotope": "35Cl", "quadrupole_coupling_size_MHz": 11.2, "highest_NQR_line_MHz": 5.6}}}, "ground_state": {"method": "r²SCAN+rVV10", "program": "dft", "energy_above_hull_meV_per_atom": 10, "magnetic_order": "none"}, "notes_on_the_results": {"notes": ["By Löwdin's projections, Cl1's p orbital along the axis of Vzz holds 1.80 electrons, and the two across it 1.90 each on average; Cl2's p orbital along the axis of Vzz holds 1.80 electrons, and the two across it 1.90 each on average; Cl3's p orbital along the axis of Vzz holds 1.80 electrons, and the two across it 1.90 each on average. These counts move charge from anions to cations, so they compare only between sites with like neighbours, and to about 0.03 electron. In our tests an imbalance of under 0.2 electron followed the gradient poorly.", "The remaining notes are on the crystal's structure and ground state.", "Learned potentials relaxed some other structures of this formula and put them higher, and DFT didn't calculate them, so one may still be lower."]}, "run_times": {"this_property": ["r²SCAN+rVV10 single point with electric field gradients (20 atoms, 72 k-points): 10 s on 16 vCPUs (AMD EPYC).", "r²SCAN+rVV10 single point (20 atoms, 72 k-points): 11 s on 16 vCPUs (AMD EPYC).", "Together these used 5.6 vCPU-minutes."]}}